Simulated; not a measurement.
{"formula": "Zr2Pd9Bi", "space_group": "P4/mmm", "property": "Bader charges", "method": {"name": "r²SCAN, with Bader's analysis of the density", "program": "our DFT code", "known_error": "In our tests on over 100 crystals, our DFT code's and VASP's mean charges of an element differed by 0.01 e in the median, and by about 0.3 e at most, in perchlorates, where our DFT code's match a calculation with all the electrons."}, "notes": ["Sites are numbered by element in the order of the structure's list, and are given only where an element's atoms differ by 0.05 e or more.", "A Bader charge is not an oxidation state: in a salt it's usually smaller, and in an alloy it also counts how the atoms share the space.", "Our own script averages the atoms' charges, and gives any maximum of the density on a bond between two like atoms of a non-metal or metalloid to those atoms.", "Electrons between the atoms, as in an electride, count as an atom's unless the density has a maximum there.", "The values leave out spin–orbit coupling."], "values": {"mean_charges_e": {"Zr": 1.82, "Pd": -0.47, "Bi": 0.55}, "charges_of_unlike_sites_e": {"Pd1": -0.27, "Pd2": -0.6, "Pd3": -0.54, "Pd4": -0.41}, "mean_basin_volumes_Å3": {"Zr": 12.4, "Pd": 17.0, "Bi": 19.4}}, "structure": {"cell": {"a": 4.023, "c": 12.175}, "sites": [["Zr", "2g", 0, 0, 0.3362], ["Pd", "1c", 0.5, 0.5, 0], ["Pd", "2e", 0, 0.5, 0.5], ["Pd", "2h", 0.5, 0.5, 0.3377], ["Pd", "4i", 0, 0.5, 0.1777], ["Bi", "1a", 0, 0, 0]], "relaxed_in": "r²SCAN", "starting_structure": "a calculated one from the Alexandria database"}, "ground_state": {"method": "r²SCAN", "program": "our DFT code", "energy_above_hull_meV_per_atom": 9, "magnetic_order": "none"}, "run_times": {"this_property": ["Our DFT code, r²SCAN single point with Bader charges (12 atoms, 432 k-points): 28 s on 4 vCPUs (AMD EPYC)."]}}